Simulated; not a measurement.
{"formula": "Mn4O7F", "space_group": "P2_1", "property": "orbital make-up of the electronic states", "method": {"name": "r²SCAN+U (U = 1.7 eV on Mn), with Löwdin's projections of the states", "program": "our DFT code", "known_error": "In our tests on eleven compounds of Cr to Ni, VASP's U, which acts on other orbitals than our DFT code's, gave the d states 1 to 9 points more of the valence edge, in one made the lowest empty state another band's, and moved the d states' centre up by up to 0.4 eV and the anion's p down by up to 0.6 in the five where those were compared, while another choice of orbitals often changes a share by 10 to 60% of itself."}, "notes": ["Our DFT code projects the states on free atoms' orbitals, made orthogonal by Löwdin's method, and our own script averages over energy, so counts and shares are approximate.", "A shell's centre is the mean energy of the middle 80% of its filled states, over all its element's atoms, and its marks are the means around their 10% and 90% points. Its count includes its share of the bonds, so a formally empty shell has one too.", "What a shell has below the lowest energy that is counted, as in the 2s bands of N, O and F, is left out, so its count can be short.", "Energies are from the Fermi level, and states are counted down to −12 eV. A shell may have gaps between its marks, so its centre is a mean and needn't be a level. Weight in a distant band can pull a mark far out, and the centre too.", "The U lowers the filled states of the shell that it acts on and raises the empty ones, so these figures depend on its size.", "Densities of states are of both spins, and are converged to about 5%, except beside narrow peaks and in dips. Those at the Fermi level are averaged over about 0.1 eV, so beside a steep edge they take in its tail.", "The rest of the states lies in shells that aren't named, such as most elements' outer s, or in no orbital, as between the atoms. Most metals' empty p shells aren't projected on, so their neighbours' counts and shares take in part of that weight.", "The remaining notes are on the crystal's structure and ground state.", "r²SCAN+U can choose the wrong magnetic order, or give one to a crystal that really has none."], "caution": "The crystal's structure or ground state is in some doubt; see the notes after the results.", "structure": {"cell": {"a": 5.387, "b": 4.867, "c": 8.792, "beta": 91.43}, "sites": [["Mn", "2a", 0.0857, 0, 0.3793], ["Mn", "2a", 0.1061, 0.0115, 0.874], ["Mn", "2a", 0.3796, 0.5043, 0.8859], ["Mn", "2a", 0.4016, 0.5225, 0.3753], ["O", "2a", 0.1358, 0.6818, 0.2556], ["O", "2a", 0.1374, 0.336, 0.996], ["O", "2a", 0.1369, 0.6811, 0.7632], ["O", "2a", 0.1421, 0.3374, 0.4832], ["O", "2a", 0.3555, 0.1861, 0.764], ["O", "2a", 0.3626, 0.8375, 0.9937], ["O", "2a", 0.3623, 0.8464, 0.4903], ["F", "2a", 0.378, 0.1761, 0.2498]], "relaxed_in": "r²SCAN+U (U = 1.7 eV on Mn)", "starting_structure": "a calculated one from the Materials Project"}, "values": {"filled_shells": {"Mn 3d": {"electrons_per_atom": 4.8, "centre_eV": -4.77, "lower_mark_eV": -7.1, "upper_mark_eV": -1.9}, "O 2p": {"electrons_per_atom": 4.9, "centre_eV": -3.92, "lower_mark_eV": -6.6, "upper_mark_eV": -1.4}, "F 2p": {"electrons_per_atom": 5.6, "centre_eV": -6.0, "lower_mark_eV": -7.6, "upper_mark_eV": -3.6}}, "states_at_the_fermi_level_per_eV_per_atom": 0.078, "mean_states_per_eV_per_atom_in_ranges_from_the_fermi_level": {"−1.5 to 0 eV": 0.3, "−0.3 to 0 eV": 0.16, "0 to 0.3 eV": 0.11, "0 to 1.5 eV": 0.18}, "shares_at_the_fermi_level_percent": {"Mn 3d": 51, "O 2p": 39, "F 2p": 3, "the rest": 7}, "states_at_the_fermi_level_per_eV_per_atom_of_its_element": {"Mn 3d": 0.12, "O 2p": 0.052, "F 2p": 0.026}}, "ground_state": {"method": "r²SCAN+U", "program": "our DFT code", "energy_above_hull_meV_per_atom": 51, "magnetic_order": "ferromagnetic", "kind_of_order_is_decided_in_this_method": false}, "notes_on_the_results": {"notes": ["Within 1.5 eV of the Fermi level the density of states, per eV and atom and averaged over about 0.1 eV, is highest (0.74) at the lower end of that range. Within 1.5 eV of the Fermi level it is lowest (0.014) at −0.55 eV.", "The remaining notes are on the crystal's structure and ground state.", "The magnetic order is undecided, since the lowest states are too close to rank with confidence.", "The electrons with a U may settle in several states, and this is the lowest that a search found in this cell.", "The crystal comes out as a metal with its U, which suits insulators: a U favours moments, and an order of charges or orbitals that would open a gap can be missed."]}, "run_times": {"this_property": ["Our DFT code, r²SCAN+U single point with density of states (24 atoms, 196 k-points, 1,344-point k-mesh for the density of states, spin-polarised): 14 min on 16 vCPUs (Intel Xeon)."]}}